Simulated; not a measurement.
{"formula": "Ti2CoNi9", "space_group": "P4/mmm", "property": "electric field gradients and quadrupole couplings", "method": {"name": "r²SCAN", "program": "our DFT code", "known_error": "In our tests on 74 crystals, none a known magnet or with a U, 83 quadrupole couplings lay typically 10% from the measured ones, but small ones can be far off, and in four salts with nearly degenerate d orbitals Fe's Mössbauer splittings were mostly 1.6 to 3 times too large."}, "notes": ["The gradients are for atoms at rest. Vzz is the tensor's principal value of largest size. A coupling is the size of eQVzz/h, for the isotope's tabulated quadrupole moment Q (Stone, IAEA, INDC(NDS)-0833, 2021). A site's number counts its element's sites in the structure's order.", "The gradient at Ni1, Ni2, Ni3 and Ni4 is less sure than the known error says. In our repeats of gradients over 0.3 × 10²¹ V/m² that passed our other checks, our DFT code's and VASP's sizes differed by over a quarter at 17 of 48 sites of Ni and 12 of 44 of Ir, against 4% of all others.", "The gradients are those of the magnetic state, whose order, uneven filling of the orbitals or slight distortion can give a site a gradient or an asymmetry that the structure's symmetry forbids. Where it makes a site's atoms differ, the largest is given. An NQR line leaves out the hyperfine field of that order, which would split it.", "The remaining notes are on the crystal's structure and ground state.", "r²SCAN puts the magnetic metals Cr, Fe and Co too low in energy beside many of their compounds, so one that has been made can seem unstable, most of all where that element is among its competing phases.", "r²SCAN can give a metal moments that are too large, or that the real one lacks, and can choose the wrong order."], "caution": "Some of these results are doubtful; see the notes after them.", "values": {"sites": {"Ti": {"Vzz_1e21_V_per_m2": 0.13, "asymmetry": 0.0, "isotope": "49Ti", "quadrupole_coupling_size_MHz": 0.749, "highest_NQR_line_MHz": 0.16}, "Co": {"Vzz_1e21_V_per_m2": -6.0, "asymmetry": 0.0, "Vzz_axis": "along c", "isotope": "59Co", "quadrupole_coupling_size_MHz": 60.9, "highest_NQR_line_MHz": 13.0}, "Ni1": {"Vzz_1e21_V_per_m2": -0.8, "asymmetry": 0.0, "isotope": "61Ni", "quadrupole_coupling_size_MHz": 3.11, "highest_NQR_line_MHz": 1.56}, "Ni2": {"Vzz_1e21_V_per_m2": -3.07, "asymmetry": 0.18, "isotope": "61Ni", "quadrupole_coupling_size_MHz": 12.0, "highest_NQR_line_MHz": 6.04}, "Ni3": {"Vzz_1e21_V_per_m2": -3.82, "asymmetry": 0.0, "isotope": "61Ni", "quadrupole_coupling_size_MHz": 15.0, "highest_NQR_line_MHz": 7.48}, "Ni4": {"Vzz_1e21_V_per_m2": -1.27, "asymmetry": 0.38, "isotope": "61Ni", "quadrupole_coupling_size_MHz": 4.96, "highest_NQR_line_MHz": 2.54}}}, "structure": {"cell": {"a": 3.551, "c": 10.627}, "sites": [["Ti", "2g", 0, 0, 0.3294], ["Co", "1a", 0, 0, 0], ["Ni", "1c", 0.5, 0.5, 0], ["Ni", "2e", 0, 0.5, 0.5], ["Ni", "2h", 0.5, 0.5, 0.3318], ["Ni", "4i", 0, 0.5, 0.1618]], "relaxed_in": "r²SCAN", "starting_structure": "a calculated one from the Alexandria database"}, "ground_state": {"method": "r²SCAN", "program": "our DFT code", "energy_above_hull_meV_per_atom": 36, "magnetic_order": "ferromagnetic", "kind_of_order_is_decided_in_this_method": false}, "notes_on_the_results": {"notes": ["By Löwdin's projections, Co's d orbitals hold 7.64 electrons, and dxy + dx²−y² − (dxz + dyz)/2 − dz² is −0.21, with z along the axis of Vzz. These counts move charge from anions to cations, so they compare only between sites with like neighbours, and to about 0.03 electron. A positive imbalance makes Vzz more positive, but uneven p orbitals, which aren't counted, often outweigh it.", "At Ti, Ni1, Ni2, Ni3 and Ni4, a coarser mesh of k-points may change the gradient by up to a quarter, or by 0.04 × 10²¹ V/m² where it is small.", "The remaining notes are on the crystal's structure and ground state.", "The magnetic order is undecided, since the lowest states are too close to rank with confidence."]}, "run_times": {"this_property": ["Our DFT code, r²SCAN single point with electric field gradients, 2 runs (12 atoms, spin-polarised): 35 s (726 k-points) and 59 s (1,296 k-points) on 16 vCPUs (AMD EPYC).", "Our DFT code, r²SCAN single point (12 atoms, 784 k-points, spin-polarised): 53 s on 16 vCPUs (AMD EPYC).", "Together these used 39 vCPU-minutes."]}}